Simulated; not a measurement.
{"formula": "Sr2YAu2", "space_group": "P4/mbm", "property": "Mössbauer parameters", "of": {"nucleus": "197Au"}, "method": {"name": "r²SCAN", "program": "dft", "known_error": "Those of linear gold(I) were 11 to 38% too small, and those of square-planar gold(III) up to 1.9 mm/s off, most of all where the measured one is near zero."}, "notes": ["Spin–orbit coupling is left out, which can move the gradients at and beside Au. In our tests it moved some heavy elements' by next to nothing, and Bi's in Bi₂Se₃ by over half.", "The line was fitted to shifts from −1.47 to +2.45 mm/s, so one outside that range may be further off."], "values": {"sites": {"Au": {"isomer_shift_mm_per_s": null, "quadrupole_splitting_mm_per_s": 0.74, "Vzz_1e21_V_per_m2": 6.59, "asymmetry": 0.58, "Vzz_axis": "along c"}}}, "structure": {"cell": {"a": 8.013, "c": 4.637}, "sites": [["Sr", "4g", 0.1642, 0.6642, 0], ["Y", "2b", 0, 0, 0.5], ["Au", "4h", 0.3621, 0.8621, 0.5]], "relaxed_in": "r²SCAN", "starting_structure": "a calculated one from the Alexandria database"}, "ground_state": {"method": "r²SCAN", "program": "dft", "energy_above_hull_meV_per_atom": 98, "magnetic_order": "none"}, "notes_on_the_results": {"notes": ["The parameters are for atoms at rest. Velocities are for the γ ray of 77.3 keV. The splitting has the sign of eQVzz, for the ground level's tabulated quadrupole moment Q of +547 mb (Stone, IAEA, INDC(NDS)-0833, 2021).", "At Au the isomer shift comes out as +7.02 mm/s.", "By Löwdin's projections in the DFT code, Au's d orbitals hold 9.66 electrons, and dxy + dx²−y² − (dxz + dyz)/2 − dz² is −0.01, with z along the axis of Vzz. These counts move charge from anions to cations, so they compare only between sites with like neighbours, and to about 0.03 electron. A positive imbalance makes Vzz more positive, but uneven p orbitals, which aren't counted, often outweigh it.", "The isomer shift is against a source in Pt, from the density at the nucleus by a straight line that is fitted to the measured shifts of 12 sites. It misses those by nearly a fifth of their range, so the shift isn't given as a value."]}, "run_times": {"this_property": ["r²SCAN single point with electric field gradients (10 atoms, 1,300 k-points): 67 s on 4 vCPUs (Intel Xeon).", "r²SCAN single point with electric field gradients on a coarser k-mesh as a check (10 atoms, 648 k-points): 43 s on 4 vCPUs (Intel Xeon).", "r²SCAN single point (10 atoms, 300 k-points): 37 s on 4 vCPUs (Intel Xeon).", "Together these used 9.8 vCPU-minutes."]}}